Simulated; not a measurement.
{"formula": "CsRb2PtO4", "space_group": "Immm", "property": "effective masses", "method": {"name": "r²SCAN without spin–orbit coupling or phonons, as the bare bands' conductivity masses, averaged over each edge's carriers at 300 K", "program": "The DFT code and BoltzTraP2 26.3.1"}, "notes": ["A carrier's mass is the harmonic mean over directions.", "The distance to the next band is the least at one k-point, among the states within 0.1 eV of the edge.", "The masses are averaged over magnetic domains.", "Spin–orbit coupling on its heavy atoms can change the masses markedly.", "The moments are held in their order, which a real crystal may have lost at 300 K. Another order, even of nearly the same energy, can halve or double a heavy mass.", "Values are capped at 50 mₑ. A heavier mass is only rough, and the interpolation's noise can make it far too light.", "The remaining notes are on the crystal's structure and ground state.", "With spin–orbit coupling a gap in r²SCAN is usually too narrow, so it needn't be nearer the real one than the gap without.", "The magnetic orders were compared without spin–orbit coupling, which is strong on Pt, and can change which is lowest.", "r²SCAN can choose the wrong magnetic order, or give one to a crystal that really has none."], "caution": "Some of these results are doubtful; see the notes after them.", "values": {"electron_mass_mₑ": 23, "electron_masses_by_direction_mₑ": {"along b": 9.9, "along c": 48, "along a": "over 50"}, "electron_density_of_states_mass_mₑ": 19, "effective_density_of_conduction_states_at_300_K_per_cm3": 2.2e+21, "distance_to_the_next_conduction_band_of_its_spin_eV": 0.0, "hole_mass_mₑ": 23, "hole_masses_by_direction_mₑ": {"along b": 8.8, "along a": "over 50", "along c": "over 50"}, "hole_density_of_states_mass_mₑ": 16, "effective_density_of_valence_states_at_300_K_per_cm3": 1.7e+21, "distance_to_the_next_valence_band_of_its_spin_eV": 0.01}, "structure": {"cell": {"a": 4.206, "b": 6.573, "c": 12.469}, "sites": [["Cs", "2a", 0, 0, 0], ["Rb", "4j", 0.5, 0, 0.2734], ["Pt", "2c", 0.5, 0.5, 0], ["O", "8l", 0, 0.2023, 0.3925]], "relaxed_in": "r²SCAN", "starting_structure": "a calculated one from the Alexandria database"}, "ground_state": {"method": "r²SCAN", "program": "dft", "energy_above_hull_meV_per_atom": 0, "magnetic_order": "antiferromagnetic"}, "notes_on_the_results": {"notes": ["Electrons: 9.95 mₑ along b, 47.8 along c and 120 along a, with a harmonic mean of 23.1. Their density-of-states mass, with all bands and valleys, is 19.5 mₑ. At the edge's own wavevector, the next band of its spin lies 0.05 eV higher. Among the states within 0.1 eV of the edge, that vertical distance falls to zero.", "Holes: 8.81 mₑ along b, 68 along a and 350 along c, with a harmonic mean of 22.9. Their density-of-states mass, with all bands and valleys, is 16.4 mₑ. At the edge's own wavevector, the next band of its spin lies 0.25 eV lower. Among the states within 0.1 eV of the edge, that vertical distance falls to about 0.01 eV.", "HSE06 puts a band edge in another valley, so the masses may differ from these.", "The gap of these bands, 1.02 eV, is well under HSE06's, 2.18, so their edges may be other states than the real ones, or have other shapes.", "The magnetic cell is twice as large as the crystal's primitive cell. That folds the bands, so the next band can be the same one, brought from another wavevector.", "The remaining notes are on the crystal's structure and ground state.", "Without a U, the gap in r²SCAN of a compound with moments on an open d shell can be several times too narrow."], "on_the_method": {"known_error": "We have no test on magnets or on bands as narrow as its electrons' and holes', whose masses depend strongly on the functional, and whose real carriers often hop as small polarons."}}, "run_times": {"this_property": ["r²SCAN single point with band energies, 5 runs (16 atoms, 144 k-points, spin-polarised): from 14 s (bands at 1 k-point) to 80 s (bands at 320 k-points) on 16 vCPUs (Intel Xeon), summing to 3.7 min.", "BoltzTraP2, band interpolation and Boltzmann transport (16 atoms, 10 bands, 246 irreducible k-points): 5 s on 4 vCPUs (AMD EPYC).", "Together these used 60 vCPU-minutes."]}}